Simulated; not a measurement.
{"formula": "Zr10FeSb5", "space_group": "I422", "property": "magnetic ground state among collinear orders", "method": {"name": "r²SCAN", "program": "dft", "known_error": "On metals of V to Ni other than oxides and halides in our tests, it told rightly whether a magnet has a net moment or is an antiferromagnet in 82 of 96, made strong magnets' net moments 14% too large on average, and gave moments to 13 of 22 that have no magnetic order. Its competing phases and elements may have used any of our builds. Put on one zero, their energies agreed within 0.13 meV per atom in nine of ten, but about one magnetic run in fifty ended in another state."}, "notes": ["The moments are spins alone, and a site's is that within a sphere whose radius is about 0.4 of its atom's shortest bond.", "A label such as Zr2 counts that element's sites, in the structure's order.", "The values with spin–orbit coupling rest on a further run, with no atom moved and the spins started along c. All the others leave it out.", "r²SCAN puts the magnetic metals Cr, Fe and Co too low in energy beside many of their compounds, so one that has been made can seem unstable, most of all where that element is among its competing phases.", "Plain r²SCAN's moments in the antiferromagnetic metals that we tested were about right where the measured ones are large, but 1 to 2 μB too high where those are about 2 μB or less. Plain r²SCAN also gives moments, small or large, to many metals that have no magnetic order."], "caution": "Some of these results are doubtful; see the notes after them.", "values": {"magnetic_order": "antiferromagnetic", "kind_of_order_is_decided_in_this_method": false, "net_moment_μB_per_formula_unit": 0.0, "site_moments_μB": {"Zr2": [0.04, -0.04], "Fe": [2.78, -2.78]}, "with_spin_orbit": {"sizes_of_spin_moments_μB": {"Fe": 2.79}, "net_spin_moment_μB_per_formula_unit": 0.0}, "without_it_on_the_same_k_points": {"sizes_of_spin_moments_μB": {"Fe": 2.79}, "net_spin_moment_μB_per_formula_unit": 0.21}, "list_of_orders": [{"order": "the ground state's order (spins opposed in none of the Fe–Fe pairs at 5.57 Å and half at 8.37 Å)", "energy_meV_per_magnetic_atom": -1.2}, {"order": "parallel spins", "energy_meV_per_magnetic_atom": 0}, {"order": "spins opposed in none of the Fe–Fe pairs at 5.57 Å and 3/4 at 8.37 Å", "energy_meV_per_magnetic_atom": 14.7}, {"order": "spins opposed in none of the Fe–Fe pairs at 5.57 Å and all at 8.37 Å", "energy_meV_per_magnetic_atom": 34}, {"order": "spins opposed in all of the Fe–Fe pairs at 5.57 Å and half at 8.37 Å", "energy_meV_per_magnetic_atom": 59}]}, "structure": {"cell": {"a": 11.167, "c": 5.565}, "sites": [["Zr", "4c", 0, 0.5, 0], ["Zr", "16k", 0.0769, 0.2149, 0.7583], ["Fe", "2a", 0, 0, 0], ["Sb", "2b", 0, 0, 0.5], ["Sb", "8j", 0.337, 0.837, 0.25]], "relaxed_in": "r²SCAN", "starting_structure": "a guess, made by putting other elements into a structure that a learned potential had relaxed, and scaling its cell"}, "ground_state": {"method": "r²SCAN", "program": "dft", "energy_above_hull_meV_per_atom": 2}, "notes_on_the_results": {"notes": ["By their coarse meshes of k-points, the list's energies can be several meV off.", "The magnetic order is undecided, since the lowest states are too close to rank with confidence. One of them has a net moment of 2.4 μB per formula unit, and the values are for another. Spins are parallel out to 5.57 Å, and opposed in half of the Fe–Fe pairs at 8.37 Å and in none at 11.13 Å. The spins form alternating (110) layers, 7.9 Å apart.", "This is the lowest state found from six collinear starts. The list's distances and energies, per Fe, are from rougher runs with fewer k-points, on the structure relaxed from parallel spins. With the full k-points, and relaxed only where that promised a gain, this state lies 1.5 meV per Fe below parallel spins. Relaxing this order promised next to no gain, so its structure is the one to which the parallel start relaxed. The list leaves out the state without moments, which lies at +658."]}}